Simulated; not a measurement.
{"formula": "YIn3S6", "space_group": "P2_1/m", "property": "point defect", "of": {"defect": "Tb on Y's site"}, "method": {"name": "HSE06 supercell at one k-point, with the atoms held where r²SCAN left them after a search in PBEsol, and corrected for its size, with the 4f electrons of Tb held in the core, as many as Tb³⁺ has", "program": "VASP 6.6.1, with our DFT code for the band gap and the permittivities, and pydefect 0.10.1 for the correction", "known_error": "This sort of defect wasn't checked systematically, but donors' levels deeper than 0.1 eV were 0.3 eV from measured ones on average, and anion vacancies' 0.5 eV; any level at which the 4f shell of Tb gains or loses an electron is missing, and so is any charge that needs one."}, "notes": ["Charges from +2 to −2 were calculated, in a supercell of 60 atoms whose images lie 10.8 Å apart. There, at one mean-value k-point, away from Γ, VASP relaxed 16 defect structures with PBEsol, and then, with r²SCAN, the best at each charge that the defect held. A relaxation stops, often at its first step in the second functional, once it is predicted to gain under 4 meV more in the first or 8 meV in the second, and that gain is counted. One that runs out of steps may have up to 50 meV left. The size correction (after Kumagai and Oba) uses a static permittivity of 17 to 22 by axis.", "The 4f electrons of Tb are held in the core, so any band edge, level or trapping that they would bring is left out.", "An electron that might trap itself beside it wasn't sought. This Tb has no valence electron left to give once the defect's charge is 0, so at +2 the further holes are on the host's atoms. Only the nearest neighbours are listed, so longer bonds may be left out.", "The remaining notes are on the crystal's structure and ground state.", "The gap in r²SCAN is typically 20 to 30% too narrow, by our tests."], "values": {"host_band_gap_eV": 1.98, "stable_charges": [2, 0], "transition_levels": [{"charges": "+2/0", "above_valence_band_eV": 0.54, "below_conduction_band_eV": 1.43}]}, "structure": {"cell": {"a": 10.85, "b": 3.852, "c": 11.221, "beta": 111.95}, "sites": [["Y", "2e", 0.2019, 0.25, 0.051], ["In", "2e", 0.334, 0.25, 0.4387], ["In", "2e", 0.5962, 0.25, 0.1692], ["In", "2e", 0.9824, 0.25, 0.7048], ["S", "2e", 0.1049, 0.25, 0.4515], ["S", "2e", 0.2396, 0.25, 0.7976], ["S", "2e", 0.5616, 0.25, 0.3961], ["S", "2e", 0.5895, 0.25, 0.9283], ["S", "2e", 0.7606, 0.25, 0.7449], ["S", "2e", 0.9631, 0.25, 0.101]], "relaxed_in": "r²SCAN", "starting_structure": "a calculated one from the Alexandria database"}, "ground_state": {"method": "r²SCAN", "program": "our DFT code", "energy_above_hull_meV_per_atom": 34, "magnetic_order": "none"}, "notes_on_the_results": {"notes": ["VASP then ran HSE06 on three of the defect's structures and on the perfect cell, with the atoms held. Those are the states that were stable in r²SCAN or might become so, and the hybrid hasn't tested any other charge. The valence-band top is the perfect cell's highest level, moved by r²SCAN's step from its k-point to the true top, and the gap of 2.0 eV is HSE06's by our DFT code.", "As the Fermi level rises through the gap, the defect's charge goes from +2 to 0. (+2/0) lies 0.54 eV above the valence-band top and 1.43 eV below the conduction-band bottom. It takes more than one electron at once (negative U), and there the charge +1 lies 0.43 eV higher. No negative state was found to be stable in the gap.", "Counting from the valence-band top, the study from r²SCAN's energies, in the same gap, has (+2/0) at 0.48 eV.", "At a charge of 0, it has 8 S at 2.75 to 3.03 Å, where Y had 8 S at 2.75 to 3.02 Å. At a charge of +2, it has 8 S at 2.70 to 3.02 Å, where Y had 8 S at 2.75 to 3.02 Å, and lies 0.3 Å off the site, and two S have formed a bond of 2.13 Å."]}, "run_times": {"this_property": ["Our DFT code, r²SCAN single point (20 atoms, 24 k-points): 14 s on 4 vCPUs (Intel Xeon 6975P-C).", "Our DFT code, HSE06 single point with band energies (20 atoms, 30 k-points, bands at 3 k-points): 3.9 min on 16 vCPUs (AMD EPYC).", "Our DFT code, r²SCAN single point with band energies (20 atoms, 48 k-points, bands at 4 k-points): 21 s on 4 vCPUs (Intel Xeon).", "Our DFT code, r²SCAN DFPT Γ-point phonons, permittivity and Born charges with their ground state (20 atoms, 40 k-points, further k-points of its own for the field's response): 5.2 min on 4 vCPUs (AMD EPYC).", "pydefect, finite-size charge corrections, 22 runs: 2 to 4 s each on 4 vCPUs (Intel Xeon), summing to 48 s.", "Its runs, timed or not, include those on the perfect crystal, and the semilocal search for the defect's structures."]}}